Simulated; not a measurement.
{"formula": "Mn5Rh3", "space_group": "Cmmm", "property": "optical response and colour of a metal", "method": {"name": "r²SCAN", "program": "dft", "known_error": "In our tests on 21 metals, its reflectance near 633 nm missed the measured one by 4 percentage points in the median, but by 19 to 28 in copper, TiN and AuAl₂, and in an earlier test by 38 in VN."}, "notes": ["The spectrum is that of independent particles, without local fields or spin–orbit coupling. The free electrons' damping isn't calculated, but taken as 0.1 eV. The transitions between bands are smeared by 0.1 eV, and their lifetimes, which would smooth peaks and dips, are left out.", "A reflectance is a flat surface's at normal incidence, and the colour is that of its mirror reflection in daylight. They and ε are means over polarisations. The film is free-standing and has that mean ε, and the sunlight is AM1.5G. The sphere is far smaller than the wavelength, and a value for a range is a mean over photon energy.", "These are the figures of the magnetic order that is given, and can change much with that order. The plasma energy and colour can be far off if the moments are false.", "The lowest plasmon is taken as the first energy at which ε₁ rises through zero with an ε₂ under 2, or under 5 if that zero is sharp. The strongest peak of energy loss can lie far higher. Over 8 eV ε₁ often grazes zero, so the plasmon can be many eV wide, and another zero could have counted. Its energy hasn't been tested against measurement.", "The remaining notes are on the crystal's structure and ground state.", "r²SCAN can give a metal moments that are too large, or that the real one lacks, and can choose the wrong order.", "r²SCAN's large moments on Mn made several metals' volumes over 5% too large in our tests."], "caution": "The crystal's structure or ground state is in some doubt; see the notes after the results.", "structure": {"cell": {"a": 7.439, "b": 7.572, "c": 3.98}, "sites": [["Mn", "2a", 0, 0, 0], ["Mn", "4e", 0.25, 0.25, 0], ["Mn", "4h", 0.2737, 0, 0.5], ["Rh", "2b", 0.5, 0, 0], ["Rh", "4j", 0, 0.2268, 0.5]], "relaxed_in": "r²SCAN", "starting_structure": "a calculated one from the Alexandria database"}, "values": {"unscreened_plasma_energy_of_free_electrons_eV": 3.07, "least_unscreened_plasma_energy_over_polarisations_eV": 2.88, "polarisation_of_plasmon_and_onset": "along c", "lowest_plasmon_eV": 9.91, "interband_onset_eV": null, "reflectance_percent": {"450 nm": 59, "550 nm": 59, "633 nm": 60, "650 nm": 60}, "permittivity_at_633_nm": {"ε1": 4.3, "ε2": 33}, "interband_ε2": {"0.5 eV": 55, "0.75 eV": 38, "1 eV": 30, "1.25 eV": 33, "1.5 eV": 36, "2 eV": 32, "3 eV": 21, "5 eV": 7.6}, "colour_CIELAB": {"L*": 82, "a*": 0, "b*": 0, "C*": 0}, "sunlight_absorbed_by_an_opaque_piece_percent": 40, "daylight_through_a_10_nm_film_percent": 14, "width_of_hyperbolic_range_eV": 0.0, "absorption_of_a_small_sphere_in_water_um2_per_um3": {"400 to 700 nm": 10, "700 to 1350 nm": 3.3}, "mean_interband_ε2_from_800_to_2500_nm": 36}, "ground_state": {"method": "r²SCAN", "program": "dft", "energy_above_hull_meV_per_atom": 0, "magnetic_order": "ferrimagnetic"}, "notes_on_the_results": {"notes": ["The free electrons' plasma energy is 3.07 eV (2.9 along a, 3.0 along b and 3.4 along c). The plasmon is given for light polarised along c, where the crystal conducts best. That polarisation's ε₁ first rises through zero at 0.77 eV, but with an ε₂ of 39 that is too damped to count as a plasmon. The lowest zero that is sharp, or has little loss, is the plasmon at 9.91 eV.", "For light polarised along c, the ε₂ of the transitions between bands is already over 1 at 0.3 eV, the lowest energy that is looked at, so no onset is given. A clear window, in which it stays under 1 just above the plasmon, is looked for only where the plasmon lies under 5 eV.", "The absorption of a small sphere of it in water has no strong, clear peak between 0.5 and 5 eV, but rises to 69 μm² per μm³ by 5 eV. The sphere's plasmon needs ε₁ near −3.5 and a small ε₂.", "From 0.36 eV to 0.77 eV, ε₁ is negative for one polarisation and positive for another, and that is the widest of several such stretches. But to count as hyperbolic it has to be larger in size than ε₂ in both, and no such range is 0.05 eV wide. Within that stretch it comes nearest at 0.60 eV, where ε is 8.5 + 40i along a, 5.0 + 60i along b and −10 + 53i along c.", "The remaining notes are on the crystal's structure and ground state.", "The crystal's relaxation moved far from the starting structure."]}, "run_times": {"this_property": ["r²SCAN single point with independent-particle optics (8 atoms, 800 k-points, 200-point k-mesh for the optics, 142 bands, k·p interpolation between the k-points, spin-polarised): 90 s on 16 vCPUs (Intel Xeon)."]}}